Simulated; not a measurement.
{"formula": "Se2S", "space_group": "P2_1", "property": "spin–orbit splittings at the band edges", "method": {"name": "r²SCAN with spin–orbit coupling", "program": "dft", "known_error": "In our tests on 11 semiconductors with no atom heavier than tellurium, r²SCAN's split-off energies were typically 5% under the measured ones (in Carrier and Wei, arXiv:cond-mat/0403409), while its gaps are usually too narrow, and its spin splittings have had only one test against measurement (Sakano et al., arXiv:1205.3005)."}, "notes": ["The bands, and so the gap, were made self-consistent with spin–orbit coupling, with no atom moved.", "Coordinates of k are in the reciprocal axes of the conventional cell.", "The remaining notes are on the crystal's structure and ground state.", "The gap in r²SCAN+rVV10 is typically 20 to 30% too narrow, by our tests."], "caution": "The crystal's structure or ground state is in some doubt; see the notes after the results.", "values": {"r²SCAN_gap_without_the_coupling_eV": 1.65, "r²SCAN_gap_with_the_coupling_eV": 1.53, "valence_top_at": "near k = (0.48, 0, −0.37)", "conduction_bottom_at": "near k = (0.49, 0, 0.38)", "valence_spin_splitting_meV": 150, "conduction_spin_splitting_meV": 88}, "structure": {"cell": {"a": 4.089, "b": 8.247, "c": 4.764, "beta": 89.32}, "sites": [["Se", "2a", -0.0172, 0, 0.4269], ["Se", "2a", 0.3748, 0.6044, 0.2187], ["S", "2a", -0.0367, 0.197, 0.1092]], "relaxed_in": "r²SCAN+rVV10", "starting_structure": "a calculated one from the Alexandria database"}, "ground_state": {"method": "r²SCAN+rVV10", "program": "dft", "energy_above_hull_meV_per_atom": 41, "magnetic_order": "none"}, "notes_on_the_results": {"notes": ["Without the coupling, neither edge is a threefold level that lies clear of the other bands, so no split-off energy is given.", "Spins at the valence edge: the band's two branches lie 147 meV apart. The edge lies 0.168 Å⁻¹ from the zone-boundary point k = (0.5, 0, 0.5), where time reversal makes them meet, and 105 meV higher than the band there. The mean of the two branches is higher at the edge too, and without the coupling the edge already lies 0.16 Å⁻¹ from that point. So it has been moved by something besides the splitting, and no linear coefficient describes it. Close to that point the band's branches part by 2αk, with α of 0.95 eV Å roughly along [1 0 −3] and next to nothing across it, which doesn't count as the edge's.", "Spins at the conduction edge: the band's two branches lie 88 meV apart. The edge lies 0.157 Å⁻¹ from the zone-boundary point k = (0.5, 0, 0.5), where time reversal makes them meet, and 298 meV lower than the band there. That is more than the splitting, so the edge has been moved by something else, and no linear coefficient describes it. Close to that point the band's branches part by 2αk, with α of 0.78 eV Å roughly along [0 0 1], 0.11 along [0 1 0], and next to nothing at right angles to both, which doesn't count as the edge's.", "The remaining notes are on the crystal's structure and ground state.", "Another structure of this formula, one built by analogy with a form of TeSe₂, in space group C2, lies 6 meV per atom below the crystal."]}, "run_times": {"this_property": ["r²SCAN single point, 2 runs (6 atoms): 9 s (60 k-points) and 19 s (240 k-points) on 4 vCPUs (AMD EPYC).", "r²SCAN single point with band energies, 3 runs (6 atoms, 60 k-points): from 11 s (bands at 15 k-points) to 23 s (bands at 126 k-points) on 4 vCPUs (AMD EPYC), summing to 46 s.", "r²SCAN+SOC single point with band energies (6 atoms, 60 k-points, with a search for the band edges over many further k-points): 23 s on 16 vCPUs (AMD EPYC).", "Together these used 11 vCPU-minutes."]}}